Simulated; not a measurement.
{"formula": "SrBi2Nb2O9", "space_group": "Cmc2_1", "property": "point defect", "of": {"defect": "F on O's site", "site": ["O", "4a", 0, 0.297, 0.4636]}, "method": {"name": "HSE06 supercell at one k-point, with the atoms held where r²SCAN left them after a search in PBEsol, and corrected for its size", "program": "VASP 6.6.1, with our DFT code for the band gap and the permittivities, and pydefect 0.10.1 for the correction"}, "notes": ["Only the nearest neighbours are listed, so longer bonds may be left out.", "In such a compound of Bi and Nb, HSE06's gap may be too wide as well as too narrow, and the levels' depths err with it."], "caution": "Some of these results are doubtful; see the notes after them.", "structure": {"cell": {"a": 24.981, "b": 5.573, "c": 5.591}, "sites": [["Sr", "4a", 0, 0.25, 0], ["Bi", "8b", 0.1998, 0.2188, 0.078], ["Nb", "8b", 0.0835, 0.2504, 0.4966], ["O", "4a", 0, 0.297, 0.4636], ["O", "8b", 0.0675, 0.0188, 0.7378], ["O", "8b", 0.0847, 0.4754, 0.1987], ["O", "8b", 0.1567, 0.1833, 0.4613], ["O", "8b", 0.2501, 0.479, 0.2829]], "relaxed_in": "r²SCAN", "starting_structure": "a calculated one from the Materials Project"}, "values": {"host_band_gap_eV": 3.64, "stable_charges": [1, 0], "further_charges_may_be_stable": true, "transition_levels": [{"charges": "+1/0", "above_valence_band_eV": null, "below_conduction_band_eV": null}]}, "ground_state": {"method": "r²SCAN", "program": "our DFT code", "energy_above_hull_meV_per_atom": 0, "magnetic_order": "none"}, "notes_on_the_results": {"notes": ["Charges from +1 to −1 were calculated, in a supercell of 112 atoms whose images lie 11.2 Å apart. There, at one mean-value k-point, away from Γ, VASP relaxed twelve defect structures with PBEsol, and then, with r²SCAN, the best at each charge that the defect held. A relaxation stops, often at its first step in the second functional, once it is predicted to gain under 4 meV more in the first or 8 meV in the second, and that gain is counted. One that runs out of steps may have up to 50 meV left. The size correction (after Kumagai and Oba) uses a static permittivity of 49 to 185 by axis. Of three sites it is on the one that is lowest at a charge of +1, by 0.22 and 0.57 eV in PBEsol. Its other charges were started only there, and on another site its levels may differ. Of the five sites that O has, only three were calculated.", "VASP then ran HSE06 on three of the defect's structures and on the perfect cell, with the atoms held. Those are the states that were stable in r²SCAN or might become so, and the hybrid hasn't tested any other charge. The valence-band top is the perfect cell's highest level, moved by r²SCAN's step from its k-point to the true top, and the gap of 3.6 eV is HSE06's by our DFT code. These values leave out spin–orbit coupling, which widens the ground state's gap by 0.02 eV.", "A carrier that is widely spread in r²SCAN isn't shown to be localised in the hybrid. In so small a cell its exchange with itself and the size correction then make its level too deep, so that isn't settled.", "As the Fermi level rises through the gap, the defect's charge goes from +1 to 0. (+1/0) isn't settled, and came out 3.18 eV above the valence-band top and 0.46 eV below the conduction-band bottom. No negative state was found to be stable in the gap.", "Counting from the valence-band top, the study from r²SCAN's energies, in the same gap, has (+1/0) at 3.40 eV.", "At a charge of +1, it has 2 Nb at 2.33 Å, 4 Sr at 2.50 to 3.13 Å and 8 O at 2.73 to 2.77 Å, where O had 2 Nb at 2.11 Å, 4 Sr at 2.53 to 3.05 Å and 8 O at 2.74 to 2.80 Å. At a charge of 0, with one unpaired electron and 84% of the atoms' spin on eight Nb, it has 2 Nb at 2.30 to 2.35 Å, 4 Sr at 2.50 to 3.11 Å and 8 O at 2.70 to 2.78 Å, where O had 2 Nb at 2.11 Å, 4 Sr at 2.53 to 3.05 Å and 8 O at 2.74 to 2.80 Å.", "At a charge of −1 the extra electrons spread widely from each of the search's usual starting structures that settled in PBEsol, whose conduction band lies too low. So four distorted starting structures were relaxed again at a k-point where that band lies 0.32 eV higher. None gave a settled structure with those electrons localised in the gap. A DX centre isn't ruled out.", "The remaining notes are on the crystal's structure and ground state.", "Without spin–orbit coupling, a wide gap in r²SCAN of an oxide of Bi is typically within about 10% of the measured edge of absorption."], "on_the_method": {"known_error": "Twenty donors' levels were 0.13 eV from measured ones on average, but the eight deeper than 0.1 eV were 0.3 off and the worst 1.2."}}, "run_times": {"this_property": ["Our DFT code, r²SCAN single point (28 atoms, 36 k-points): 16 s on 4 vCPUs (Intel Xeon 6975P-C).", "Our DFT code, HSE06 single point (28 atoms, 36 k-points): 2.2 min on 16 vCPUs (AMD EPYC).", "Our DFT code, HSE06 single point with band energies (28 atoms, 36 k-points, bands at 1 k-point): 3.3 min on 16 vCPUs (AMD EPYC).", "Our DFT code, r²SCAN single point with band energies (28 atoms, 72 k-points, bands at 4 k-points): 15 s on 16 vCPUs (AMD EPYC).", "Our DFT code, r²SCAN DFPT Γ-point phonons, permittivity and Born charges with their ground state (28 atoms, 48 k-points, further k-points of its own for the field's response): 3.0 min on 16 vCPUs (AMD EPYC).", "pydefect, finite-size charge corrections, 15 runs: 2 to 4 s each on 4 vCPUs (AMD EPYC), summing to 38 s.", "Its runs, timed or not, include those on the perfect crystal, and the semilocal search for the defect's structures."]}}